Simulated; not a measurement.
{"material": "amorphous SiO₂/largely crystalline HfO₂ with an oxide layer of 75% Gd and 25% Mg", "family": "dipole layers between amorphous silica and largely crystalline hafnia", "design": {"dopant": "Gd", "codopant": "Mg", "share": 25}, "added_cations_1e14_per_cm2": {"Gd": 5.44, "Mg": 1.81}, "method": "Learned potentials made this structure. NEP89 quenched the two films, and PET-MAD relaxed them, and then, with every mass set to 25 u, melted the middle of the stack at 5000 K, held it at 3200 K for 4.5 ps, cooled it to 1400 K in 9 ps and then to 100 K, and relaxed it. r²SCAN in VASP at 420 eV (PAW, Γ point, dipole correction) then relaxed it for up to 12 steps, towards 0.12 eV/Å. Atoms tagged 0 stayed where the potentials put them, and those tagged 2 moved as one body. A threshold shift is the vacuum step of a blank, which is the same stack with a layer of HfO₂, less this stack's. The learned potential is poor for open 4f shells, so it melted Y in place of Gd, and only the DFT relaxation tells the two apart. There Gd is trivalent, with its 4f electrons held in the core, so their levels are left out of the gap. Our DFT code has no PAW file of Eu, Gd or Yb with 4f in the core, so VASP calculated these cells. The undoped ones are our DFT code's.", "check_against_measurements": "This method missed its check: for six elements, differences between mean shifts were 0.32 V off, where 0.25 was allowed and predicting no change gives 0.44. That supports a large change's direction, and not its size. The other quantities are unchecked. Measured with Gd alone, in other stacks: about −0.35 V from a cap of unknown dose, though +0.11 V without the gate's silicon overlayer (Caraveo-Frescas et al., Applied Physics Letters, 2012).", "limits": "There is no silicon channel, gate metal or fixed charge, and the layer was put at the interface by hand. The potentials have no explicit long-range electrostatics. PET-MAD's energies favour large dipoles more than r²SCAN's do, so it probably exaggerates differences between layers. The slab's free faces can set its gap. The melt's height is fixed by an assumed volume for each oxide, which the added thickness mostly repeats.", "note": "This is one small glass. Its step scatters from glass to glass by 0.6 to 1.2 V, depending on the layer, so only the mean of many is a prediction. A state's shares are of its weight inside VASP's PAW spheres, and another division would give other shares.", "zero_of_the_shifts": "The blank only adds HfO₂ to HfO₂, which should shift nothing, yet its vacuum step lies 0.26 ± 0.05 V from that of the stack with no layer, for an unknown cause. So the zero of these shifts is unsure by about that much, and those from the blank were mostly more negative than the measured ones.", "threshold_shift_of_all_cells_V": {"mean": -0.456, "standard_error": 0.075, "cells": 126, "mean_from_the_stack_with_no_layer": -0.186}, "r2SCAN": {"vacuum_step_hafnia_less_silica_eV": -1.216, "slab_gap_eV": 4.086, "highest_filled_state_shares": {"Si": 0.0, "O": 0.92, "Hf": 0.0, "Gd": 0.07, "Mg": 0.0}, "lowest_empty_state_shares": {"Si": 0.0, "O": 0.15, "Hf": 0.84, "Gd": 0.0, "Mg": 0.0}, "threshold_shift_V": -0.617, "largest_force_left_eV_per_angstrom": 0.105, "dopants": {"Gd": {"effective_coordination_number": 5.11, "oxygen_bond_angstrom": 2.283, "share_of_its_oxygens_on_Si": 0.69, "share_of_its_oxygens_on_Hf": 0.38}, "Mg": {"effective_coordination_number": 4.37, "oxygen_bond_angstrom": 2.05, "share_of_its_oxygens_on_Si": 0.67, "share_of_its_oxygens_on_Hf": 0.0}}, "Si_O_Si_bridges": 39, "oxygens_on_one_Si": 18, "O_O_bonds": 0}, "structure_from_the_learned_potentials": {"cell_angstrom": [10.5, 10.5, 29.0], "elements": "Si O O O O Si O Si O O O O O O O O Si O O O O Si Si O Si Si Si Si O O O O O O O O O Si O O O Si Si O O O Si O Si Si Si Si O O Si O O O O O O O Si Si O O Si Si O Si O O Hf O O O Hf O O Hf O Hf Hf Hf O O O Hf Hf Hf O O O O O O O O O O O Hf O Hf Hf O O O Hf Hf O Hf O Hf O O O O O Hf Hf O O O O O Hf O O O O Hf Hf O Hf O O O O O O O Hf Hf O Gd O Gd O O O Gd O Mg O Gd O Mg O Gd Gd O O", "tags": "1111100110011010000000000111011101111111110010011001101101101011000000012121111111212112121212121221222211211111112122222122211122122111222212221111111111111111111", "positions_angstrom": [[7.912, 2.597, 15.238], [6.626, 6.104, 13.934], [2.921, 2.275, 13.476], [2.565, 4.311, 11.86], [4.116, 10.184, 10.563], [8.188, 0.898, 6.844], [1.486, 5.811, 5.195], [7.112, 10.386, 14.027], [2.947, 6.855, 11.814], [5.612, 6.841, 7.191], [10.018, 4.666, 8.454], [6.648, 4.534, 11.811], [9.488, 6.259, 13.893], [2.063, 1.444, 7.815], [8.705, 9.208, 10.406], [3.98, 1.221, 5.866], [5.26, 0.381, 6.437], [0.76, 6.857, 7.51], [5.217, 0.581, 8.037], [10.128, 4.132, 5.948], [8.543, 2.496, 7.17], [6.962, 6.324, 7.99], [1.515, 7.2, 6.104], [6.756, 0.891, 6.032], [4.861, 9.972, 9.146], [1.971, 5.718, 11.284], [0.348, 1.187, 10.971], [0.79, 8.141, 16.378], [9.312, 0.175, 5.87], [5.15, 4.029, 13.998], [8.35, 6.463, 11.419], [0.415, 5.721, 11.758], [3.102, 7.544, 6.318], [2.034, 9.199, 16.284], [10.171, 8.165, 12.252], [8.099, 0.981, 14.807], [6.264, 9.381, 9.701], [1.769, 3.318, 12.866], [1.476, 0.184, 10.235], [10.296, 1.599, 9.454], [6.66, 5.638, 9.427], [6.556, 4.547, 13.436], [1.259, 4.335, 5.908], [4.125, 8.691, 8.452], [1.79, 5.728, 9.664], [7.865, 5.227, 7.124], [2.407, 1.551, 6.184], [8.111, 9.372, 13.154], [9.707, 6.586, 12.323], [0.943, 5.465, 8.331], [9.067, 4.085, 7.203], [7.742, 9.158, 9.131], [9.347, 2.815, 15.958], [0.387, 9.993, 7.734], [9.2, 9.395, 11.916], [0.998, 4.006, 14.067], [1.448, 0.438, 5.489], [9.904, 0.346, 11.973], [8.55, 4.374, 18.323], [7.754, 7.709, 8.423], [0.884, 2.393, 11.844], [8.077, 10.421, 8.189], [6.818, 5.962, 11.032], [2.739, 1.68, 15.061], [0.643, 8.482, 5.551], [5.111, 9.277, 6.112], [0.287, 9.986, 6.111], [4.492, 8.036, 6.996], [2.027, 2.975, 5.451], [0.948, 0.635, 8.735], [1.867, 4.512, 7.411], [1.232, 1.178, 15.053], [8.38, 9.728, 22.267], [6.023, 4.649, 17.928], [4.5, 9.721, 23.753], [5.888, 2.805, 19.773], [10.009, 0.996, 19.644], [3.006, 2.817, 16.217], [8.686, 0.843, 18.036], [2.048, 6.197, 18.32], [6.538, 9.347, 15.148], [4.766, 7.927, 19.647], [0.546, 0.967, 23.364], [2.152, 9.761, 18.477], [7.265, 0.979, 21.984], [8.586, 8.086, 18.265], [0.744, 8.112, 18.062], [5.797, 0.974, 23.377], [7.473, 6.236, 18.31], [3.138, 6.212, 22.273], [3.397, 9.702, 20.121], [1.691, 9.714, 23.791], [8.666, 6.248, 20.085], [4.5, 6.216, 23.754], [3.358, 6.206, 20.085], [1.692, 6.212, 23.791], [7.804, 3.63, 14.006], [6.945, 6.228, 23.805], [1.695, 2.713, 23.79], [0.854, 4.408, 17.884], [4.55, 4.472, 21.789], [0.548, 7.965, 23.368], [4.546, 0.969, 21.792], [0.547, 4.464, 23.367], [2.194, 2.722, 18.283], [6.169, 0.874, 18.184], [4.503, 2.724, 23.746], [5.934, 6.256, 19.873], [7.277, 2.716, 18.311], [9.956, 7.996, 19.711], [3.371, 0.914, 18.214], [4.777, 0.976, 19.675], [4.249, 6.583, 15.337], [10.029, 4.406, 19.638], [9.793, 0.979, 21.78], [3.378, 2.776, 20.008], [9.797, 7.973, 21.784], [4.55, 7.964, 21.795], [9.75, 9.728, 23.738], [5.797, 4.474, 23.379], [8.383, 6.228, 22.272], [6.099, 8.05, 17.988], [7.268, 7.976, 21.987], [6.946, 2.725, 23.799], [6.943, 9.725, 23.796], [8.627, 9.769, 20.158], [4.777, 4.577, 19.644], [5.892, 9.668, 20.02], [2.019, 0.964, 21.976], [9.751, 6.222, 23.746], [8.638, 2.604, 20.089], [8.381, 2.728, 22.268], [3.136, 9.715, 22.274], [0.668, 9.763, 19.895], [7.282, 9.694, 18.581], [3.324, 7.948, 18.173], [9.795, 4.476, 21.783], [2.023, 7.963, 21.983], [7.268, 4.481, 21.988], [2.019, 4.464, 21.978], [0.871, 0.956, 17.939], [9.753, 2.724, 23.74], [5.799, 7.972, 23.382], [3.136, 2.716, 22.269], [5.671, 6.981, 11.5], [10.076, 0.623, 16.096], [8.299, 6.108, 16.454], [4.173, 0.415, 12.73], [0.655, 6.209, 19.747], [6.718, 2.795, 16.292], [0.697, 2.701, 19.771], [4.224, 8.766, 15.509], [6.193, 0.722, 13.058], [4.196, 8.217, 11.255], [9.958, 8.788, 15.742], [7.984, 7.511, 14.92], [1.178, 6.566, 16.232], [4.619, 6.645, 13.319], [3.832, 0.487, 14.982], [10.238, 4.874, 15.571], [4.68, 4.526, 16.03], [3.392, 4.608, 18.071], [4.248, 8.783, 13.275]]}, "structure_after_r2SCAN": {"cell_angstrom": [10.5, 10.5, 29.0], "elements": "Si O O O O Si O Si O O O O O O O O Si O O O O Si Si O Si Si Si Si O O O O O O O O O Si O O O Si Si O O O Si O Si Si Si Si O O Si O O O O O O O Si Si O O Si Si O Si O O Hf O O O Hf O O Hf O Hf Hf Hf O O O Hf Hf Hf O O O O O O O O O O O Hf O Hf Hf O O O Hf Hf O Hf O Hf O O O O O Hf Hf O O O O O Hf O O O O Hf Hf O Hf O O O O O O O Hf Hf O Gd O Gd O O O Gd O Mg O Gd O Mg O Gd Gd O O", "tags": "1111100110011010000000000111011101111111110010011001101101101011000000012121111111212112121212121221222211211111112122222122211122122111222212221111111111111111111", "positions_angstrom": [[7.616, 2.535, 15.127], [6.279, 6.005, 13.799], [2.627, 2.26, 13.429], [2.38, 4.352, 11.892], [4.03, 10.147, 10.505], [8.188, 0.898, 6.844], [1.486, 5.811, 5.195], [6.826, 10.359, 13.878], [2.736, 6.9, 11.836], [5.612, 6.841, 7.191], [10.018, 4.666, 8.454], [6.45, 4.477, 11.694], [9.2, 6.178, 13.816], [2.063, 1.444, 7.815], [8.732, 9.185, 10.355], [3.98, 1.221, 5.866], [5.26, 0.381, 6.437], [0.76, 6.857, 7.51], [5.217, 0.581, 8.037], [10.128, 4.132, 5.948], [8.543, 2.496, 7.17], [6.962, 6.324, 7.99], [1.515, 7.2, 6.104], [6.756, 0.891, 6.032], [4.861, 9.972, 9.146], [1.795, 5.746, 11.289], [0.207, 1.207, 10.934], [0.431, 8.05, 16.219], [9.312, 0.175, 5.87], [4.887, 3.856, 13.844], [8.134, 6.494, 11.396], [0.212, 5.748, 11.662], [3.102, 7.544, 6.318], [1.616, 9.173, 16.151], [9.997, 8.15, 12.322], [7.802, 0.951, 14.65], [6.264, 9.401, 9.716], [1.524, 3.339, 12.823], [1.433, 0.247, 10.278], [10.22, 1.558, 9.387], [6.592, 5.612, 9.38], [6.272, 4.446, 13.309], [1.259, 4.335, 5.908], [4.125, 8.691, 8.452], [1.76, 5.736, 9.668], [7.865, 5.227, 7.124], [2.407, 1.551, 6.184], [7.858, 9.394, 12.999], [9.5, 6.577, 12.284], [0.943, 5.465, 8.331], [9.067, 4.085, 7.203], [7.731, 9.16, 9.117], [9.034, 2.716, 15.883], [0.387, 9.993, 7.734], [9.078, 9.395, 11.899], [0.739, 4.011, 14.018], [1.448, 0.438, 5.489], [9.81, 0.337, 11.957], [8.125, 4.316, 18.171], [7.754, 7.709, 8.423], [0.64, 2.487, 11.751], [8.077, 10.421, 8.189], [6.632, 5.935, 10.98], [2.376, 1.601, 14.969], [0.643, 8.482, 5.551], [5.111, 9.277, 6.112], [0.287, 9.986, 6.111], [4.492, 8.036, 6.996], [2.027, 2.975, 5.451], [0.948, 0.635, 8.735], [1.867, 4.512, 7.411], [0.873, 1.107, 14.87], [7.908, 9.658, 22.054], [5.615, 4.528, 17.798], [4.027, 9.651, 23.541], [5.417, 2.741, 19.615], [9.548, 0.924, 19.455], [2.593, 2.736, 16.13], [8.261, 0.72, 17.856], [1.627, 6.122, 18.177], [6.266, 9.342, 15.026], [4.312, 7.884, 19.447], [0.073, 0.897, 23.152], [1.694, 9.701, 18.322], [6.793, 0.909, 21.771], [8.106, 8.006, 18.074], [0.286, 8.063, 17.891], [5.325, 0.904, 23.165], [7.034, 6.144, 18.148], [2.665, 6.142, 22.06], [2.94, 9.623, 19.938], [1.218, 9.644, 23.579], [8.202, 6.19, 19.899], [4.027, 6.146, 23.542], [2.902, 6.144, 19.911], [1.22, 6.142, 23.579], [7.557, 3.595, 13.911], [6.473, 6.158, 23.593], [1.222, 2.643, 23.578], [0.442, 4.349, 17.753], [4.077, 4.402, 21.577], [0.076, 7.895, 23.156], [4.074, 0.899, 21.58], [0.074, 4.394, 23.155], [1.748, 2.649, 18.141], [5.74, 0.84, 18.027], [4.03, 2.654, 23.534], [5.463, 6.216, 19.638], [6.83, 2.664, 18.172], [9.486, 7.938, 19.509], [2.935, 0.836, 18.064], [4.34, 0.91, 19.494], [3.957, 6.519, 15.205], [9.602, 4.351, 19.461], [9.32, 0.909, 21.568], [2.916, 2.714, 19.837], [9.325, 7.903, 21.572], [4.078, 7.894, 21.582], [9.278, 9.658, 23.526], [5.324, 4.404, 23.167], [7.911, 6.158, 22.06], [5.6, 8.047, 17.742], [6.796, 7.906, 21.775], [6.473, 2.655, 23.587], [6.47, 9.655, 23.584], [8.157, 9.689, 19.961], [4.327, 4.509, 19.468], [5.438, 9.604, 19.81], [1.547, 0.894, 21.764], [9.279, 6.152, 23.533], [8.166, 2.514, 19.89], [7.909, 2.658, 22.056], [2.663, 9.645, 22.062], [0.196, 9.694, 19.712], [6.832, 9.638, 18.375], [2.867, 7.879, 18.005], [9.322, 4.406, 21.571], [1.551, 7.893, 21.77], [6.795, 4.411, 21.776], [1.547, 4.394, 21.765], [0.456, 0.905, 17.803], [9.281, 2.654, 23.528], [5.326, 7.902, 23.169], [2.663, 2.646, 22.057], [5.44, 6.928, 11.388], [9.726, 0.465, 15.93], [7.827, 6.0, 16.315], [3.858, 0.396, 12.639], [0.183, 6.16, 19.556], [6.391, 2.722, 16.144], [0.225, 2.635, 19.599], [3.942, 8.717, 15.489], [5.891, 0.711, 12.943], [4.009, 8.205, 11.18], [9.594, 8.628, 15.538], [7.627, 7.449, 14.793], [0.878, 6.491, 16.118], [4.346, 6.648, 13.217], [3.484, 0.426, 14.928], [9.877, 4.788, 15.491], [4.307, 4.436, 15.857], [2.964, 4.549, 17.921], [4.044, 8.762, 13.214]]}, "run_times": ["melt and quench of 2 cells with the learned potential PET-MAD, 64 runs (163 atoms): 2,871 to 4,697 s each on 4 vCPUs (AMD EPYC).", "r²SCAN relaxation in VASP, 126 runs (163 atoms): 988 to 4,144 s each on 16 vCPUs (AMD EPYC, Intel Xeon).", "HSE06 single point in VASP, 4 runs (163 atoms): 1,244 to 1,640 s each on 16 vCPUs (AMD EPYC, Intel Xeon)."]}